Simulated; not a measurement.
{"formula": "CaSO4", "space_group": "Cmcm", "property": "point defect", "of": {"defect": "interstitial Li"}, "method": {"name": "HSE06 supercell at one k-point, with the atoms held where r²SCAN left them after a search in PBEsol, and corrected for its size", "program": "VASP 6.6.1, with our DFT code for the band gap and the permittivities, and pydefect 0.10.1 for the correction", "known_error": "This sort of defect wasn't checked systematically, but donors' levels deeper than 0.1 eV were 0.3 eV from measured ones on average, and anion vacancies' 0.5 eV."}, "notes": ["Charges from +1 to −3 were calculated, in a supercell of 72 atoms whose images lie 9.9 Å apart. There, at one mean-value k-point, away from Γ, VASP relaxed eleven defect structures with PBEsol, and then, with r²SCAN, the best at each charge that the defect held. A relaxation stops, often at its first step in the second functional, once it is predicted to gain under 4 meV more in the first or 8 meV in the second, and that gain is counted. One that runs out of steps may have up to 50 meV left. The size correction (after Kumagai and Oba) uses a static permittivity of 5.8 to 7.3 by axis.", "Only its likeliest places were calculated, so a lower one may have been missed. Only the nearest neighbours are listed, so longer bonds may be left out.", "The remaining notes are on the crystal's structure and ground state.", "The gap in r²SCAN is typically 20 to 30% too narrow, by our tests."], "caution": "Some of these results are doubtful; see the notes after them.", "structure": {"cell": {"a": 7.005, "b": 6.203, "c": 7.011}, "sites": [["Ca", "4c", 0, 0.1495, 0.25], ["S", "4c", 0, 0.6531, 0.25], ["O", "8f", 0, 0.2036, 0.5813], ["O", "8g", 0.1702, 0.512, 0.25]], "relaxed_in": "r²SCAN", "starting_structure": "a measured one from the Crystallography Open Database"}, "values": {"host_band_gap_eV": 8.09, "stable_charges": [1], "further_charges_may_be_stable": true, "transition_levels": []}, "ground_state": {"method": "r²SCAN", "program": "our DFT code", "energy_above_hull_meV_per_atom": 0, "magnetic_order": "none"}, "notes_on_the_results": {"notes": ["VASP then ran HSE06 on five of the defect's structures and on the perfect cell, with the atoms held. Those are the states that were stable in r²SCAN or might become so, and the hybrid hasn't tested any other charge. The valence-band top is the perfect cell's highest level, moved by r²SCAN's step from its k-point to the true top, and the gap of 8.1 eV is HSE06's by our DFT code.", "The study in r²SCAN has these doubts. A charge more negative than 0 would be unusual for this defect, and isn't counted. Whether a charge more negative than +1 is stable isn't known, since that turns on an energy that this method can't give. The hybrid ran only on its structures, so a level beside a charge of −3 isn't settled here either.", "As the Fermi level rises through the gap, the defect's charge seems to go from +1 to −3. (+1/−3) isn't settled, and came out 5.92 eV above the valence-band top and 2.17 eV below the conduction-band bottom. It takes more than one electron at once (negative U), and there the charge 0 lies 1.07 eV higher, −1 lies 0.46 eV higher and −2 lies 0.73 eV higher.", "Counting from the valence-band top, the study from r²SCAN's energies, in the same gap, has (+1/−3) at 5.73 eV. Not all of that study's levels are settled.", "At a charge of +1, it has 4 O at 1.87 to 2.00 Å. At a charge of −3, it has 6 O at 1.92 to 2.09 Å, and 2 O atoms have moved 1.4 Å off their sites.", "At a charge of −3, HSE06 leaves a force of 0.9 eV/Å, net of any in the perfect cell, on an atom, so that state might gain up to some tenths of an eV by relaxing.", "At a charge of −3 the defect has more electrons than its kind usually holds. The extra electrons may be trapped on the host's atoms beside it, and no run shows whether they would be lower if trapped far away.", "HSE06 often makes so wide a gap too narrow, by a few tenths of an eV or, in the widest, by over 2 eV, so levels may lie further from one edge or both than is given, and one just inside the true gap may be missed."]}, "run_times": {"this_property": ["Our DFT code, r²SCAN single point (12 atoms, 72 k-points): 7 s on 4 vCPUs (AMD EPYC).", "Our DFT code, HSE06 single point (12 atoms, 32 k-points): 12 s on 16 vCPUs (AMD EPYC).", "Our DFT code, r²SCAN single point with band energies (12 atoms, 108 k-points, bands at 4 k-points): 8 s on 4 vCPUs (AMD EPYC).", "Our DFT code, r²SCAN DFPT Γ-point phonons, permittivity and Born charges with their ground state (12 atoms, 72 k-points, further k-points of its own for the field's response): 16 s on 16 vCPUs (AMD EPYC).", "pydefect, finite-size charge corrections, 17 runs: 2 to 3 s each on 4 vCPUs, summing to 36 s.", "Its runs, timed or not, include those on the perfect crystal, and the semilocal search for the defect's structures."]}}